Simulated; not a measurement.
{"formula": "Na3FeO4", "space_group": "P2/c", "property": "altermagnetism and spin splitting", "method": {"name": "r²SCAN+U (U = 2.5 eV on Fe)", "program": "dft", "known_error": "Its classing of a given order agreed with a second analysis for all 137 antiferromagnets in our tests, so it is as sure as the calculated order and structure."}, "notes": ["The remaining notes are on the crystal's structure and ground state.", "In our tests on oxides, the gap in r²SCAN with a U missed measured ones by 0.5 eV on average, and was about as often too wide as too narrow.", "r²SCAN+U can choose the wrong magnetic order, or give one to a crystal that really has none."], "caution": "The crystal's structure or ground state is in some doubt; see the notes after the results.", "values": {"is_altermagnet": false, "largest_spin_moment_within_a_sphere_μB": 2.69}, "structure": {"cell": {"a": 5.653, "b": 6.368, "c": 5.187, "beta": 109.76}, "sites": [["Na", "2e", 0, 0.1168, 0.25], ["Na", "2e", 0, 0.6272, 0.25], ["Na", "2f", 0.5, 0.3817, 0.25], ["Fe", "2f", 0.5, 0.8735, 0.25], ["O", "4g", 0.284, 0.321, 0.5506], ["O", "4g", 0.3124, 0.097, 0.9915]], "relaxed_in": "r²SCAN+U (U = 2.5 eV on Fe)", "starting_structure": "a calculated one from the Materials Project"}, "ground_state": {"method": "r²SCAN+U", "program": "dft", "energy_above_hull_meV_per_atom": 21, "magnetic_order": "antiferromagnetic"}, "notes_on_the_results": {"notes": ["In the calculated order, spins are opposed in all of the Fe–Fe pairs at 3.05 Å. The real crystal's pattern can be another.", "It isn't an altermagnet, since a translation takes one spin's atoms to the other's, which makes the two spins' bands the same at every k-point. None of the orders that were searched is one.", "The remaining notes are on the crystal's structure and ground state.", "Another structure of this formula, one from the Materials Project in space group C2/m, lies 9 meV per atom below the crystal."]}}